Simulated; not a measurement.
{"formula": "Ba4TiSb4", "space_group": "P4_2/nmc", "property": "point defect", "of": {"defect": "interstitial Ba"}, "method": {"name": "r²SCAN+rVV10 supercell at one k-point, searched from several starting structures in PBEsol, corrected for its size, and set against HSE06's band edges", "program": "VASP 6.6.1, with our DFT code for the band edges and the permittivity, and pydefect 0.10.1 for the correction"}, "notes": ["Charges from +2 to −2 were calculated, in a supercell of 54 atoms whose images lie 10.0 Å apart. There, at one mean-value k-point, away from Γ, VASP relaxed twelve defect structures with PBEsol, and then, with r²SCAN+rVV10, the best at each charge that the defect held. A relaxation stops, often at its first step in the second functional, once it is predicted to gain under 4 meV more in the first or 8 meV in the second, and that gain is counted. One that runs out of steps may have up to 50 meV left. The size correction (after Kumagai and Oba) uses a static permittivity of 16.5 to 17.0 by axis.", "Only its likeliest places were calculated, so a lower one may have been missed. Only the nearest neighbours are listed, so longer bonds may be left out.", "The remaining notes are on the crystal's structure and ground state.", "Without spin–orbit coupling, a narrow gap in r²SCAN+rVV10 of a compound of Sb, Te, Hg or Tl can be too wide as well as too narrow.", "With spin–orbit coupling a gap in r²SCAN+rVV10 is usually too narrow, so it needn't be nearer the real one than the gap without."], "caution": "Some of these results are doubtful; see the notes after them.", "structure": {"origin_choice": 2, "cell": {"a": 9.975, "c": 7.267}, "sites": [["Ba", "8g", 0.25, 0.0228, 0.5653], ["Ti", "2a", 0.75, 0.25, 0.75], ["Sb", "8g", 0.25, 0.5249, 0.0484]], "relaxed_in": "r²SCAN+rVV10", "starting_structure": "a calculated one from the Alexandria database"}, "values": {"host_band_gap_eV": 1.09, "stable_charges": [2, 1, 0], "further_charges_may_be_stable": true, "transition_levels": [{"charges": "+2/+1", "above_valence_band_eV": 0.47, "below_conduction_band_eV": 0.62}, {"charges": "+1/0", "above_valence_band_eV": null, "below_conduction_band_eV": null}], "formation_energy_with_fermi_level_at_valence_band_top_eV": {"+2": 1.84, "+1": 2.31, "0": null}, "formation_energy_with_fermi_level_in_mid_gap_eV": 2.85, "growth_for_these_energies": {"favours_the_defect": "most", "chemical_potentials_from_elements_at_0_K_eV": {"Ba": -1.97}, "in_equilibrium_with": ["the phases into which the crystal would decompose, in its place", "solid Ba₅Sb₄ from the Materials Project", "solid Ti₁₀Sb₇ (structure by analogy)", "solid TiSb from the Materials Project"]}, "unpaired_electrons": {"+2": 0, "+1": 1}, "capture_of_a_carrier": {"charge_before": 2, "captures": "electron", "zero_phonon_line_eV": 0.62, "relaxation_energy_eV": 0.2, "mean_phonon_energy_meV": 15, "huang_rhys_factor": 13.1, "classical_barrier_to_nonradiative_capture_eV": 0.22, "emission_peak_if_radiative_eV": 0.42, "emission_width_at_300_K_eV": 0.24}}, "ground_state": {"method": "r²SCAN+rVV10", "program": "our DFT code", "energy_above_hull_meV_per_atom": 17, "magnetic_order": "none"}, "notes_on_the_results": {"notes": ["Aligned by the mean electrostatic potential, HSE06's valence-band top lies 0.16 eV below r²SCAN+rVV10's, and its conduction-band bottom 0.13 eV above r²SCAN+rVV10's, whose gap is 0.79 eV with the supercell's settings. These values leave out spin–orbit coupling, which narrows the ground state's gap by 0.15 eV. Unless it is said below, a deep level stays put while those edges move, so its depth changes by that edge's shift.", "The level (+1/0) isn't given: a further electron may well be held like the one before it, but this method can't show how deeply. It isn't known whether the defect can turn negative.", "At a charge of +2, it has 4 Sb at 3.21 to 3.26 Å, 4 Ba at 3.38 to 3.75 Å and 1 Ti at 3.76 Å. At a charge of +1, with one unpaired electron and 75% of the atoms' spin on one Ti, it has 4 Sb at 3.18 to 3.30 Å, 4 Ba at 3.37 to 3.66 Å and 1 Ti at 3.69 Å.", "These energies put the crystal 17 meV per atom above its competing phases of other formulas, which is within the functional's error, so it is taken as level with them, which narrows the chemical potentials' range or fixes them. From its element at 0 K, whatever else that would form, it costs 1.97 eV less.", "At a charge of +2 the defect can capture an electron from the conduction-band bottom, which frees 0.62 eV. The atoms then move, by 3.0 amu^½ Å in mass-weighted distance, and give 0.20 eV to phonons, so the emission peaks at 0.42 eV. Of that relaxation, 0.06 eV is the correction for the cell's size, mostly for the ions' polarisation beyond it. The motion and its forces are only those within the cell. By the forces that set off that motion, the phonons' mean energy is 15 meV, and so the Huang–Rhys factor is 13. That makes the band 0.13 eV wide at half its height in the cold, and 0.24 eV at 300 K. The two states' parabolas cross 0.22 eV up, which is the classical barrier to capture without light. Any error in HSE06's gap passes into these energies. Stiff modes rule the phonons' mean energy, so the Huang–Rhys factor is a lower bound. In our tests in GaN, this method's emission peaks were 0.15 to 0.9 eV too low.", "These further numbers aren't settled. By r²SCAN+rVV10's own states, at +2, +1, 0, −1 and −2, (+1/0) lies 0.04 eV inside the conduction band.", "These numbers aren't settled, and are only for information. With the Fermi level at the valence-band top, the formation energy came out at 3.36 eV or less at a charge of 0. A bound isn't a run's energy, but that of the next charge with a weakly bound carrier added.", "With the Fermi level at the valence-band top, the formation energy is 4.71 eV at a charge of −1. By these runs that charge is never stable, and in a larger cell the defect may not keep it.", "The remaining notes are on the crystal's structure and ground state.", "Another structure of this formula, one built by analogy with a form of Ba₄TiAs₄, in space group P-43n, lies 17 meV per atom below the crystal."], "on_the_method": {"known_error": "This sort of defect wasn't checked systematically, but donors' levels deeper than 0.1 eV were 0.4 eV from measured ones on average, and anion vacancies' 0.6 eV; formation energies were 0.5 eV off for Schottky and Frenkel pairs, nearly all in halides, and a like calculation of neutral oxygen vacancies was 0.8 eV off."}}, "run_times": {"this_property": ["Our DFT code, r²SCAN single point, 2 runs (18 atoms): 16 s (16 k-points) and 27 s (54 k-points) on 4 vCPUs (AMD EPYC).", "Our DFT code, r²SCAN single point with band energies, 3 runs (18 atoms, 54 k-points): from 12 s (bands at 9 k-points) to 19 s (bands at 38 k-points) on 16 vCPUs (AMD EPYC), summing to 43 s.", "Our DFT code, HSE06 single point with band energies (18 atoms, 36 k-points, bands at 5 k-points): 5.9 min on 32 vCPUs (Intel Xeon).", "Our DFT code, r²SCAN single point with band energies (18 atoms, 36 k-points, bands at 4 k-points): 32 s on 4 vCPUs (Intel Xeon).", "Our DFT code, r²SCAN DFPT Γ-point phonons, permittivity and Born charges with their ground state (18 atoms, 54 k-points, further k-points of its own for the field's response): 1.8 min on 16 vCPUs (AMD EPYC).", "pydefect, finite-size charge corrections, 21 runs: 2 to 5 s each on 4 vCPUs, summing to 55 s.", "Its runs, timed or not, include those on the perfect crystal, and any on an element, but not those behind its hull of competing phases."]}}